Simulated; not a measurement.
{"formula": "Ti3Au2Zn4", "space_group": "C2/m", "property": "magnetic ground state among collinear orders", "method": {"name": "r²SCAN", "program": "dft", "known_error": "On metals with no moment on V to Ni or in an f shell in our tests, it told rightly whether a magnet has a net moment or is an antiferromagnet in 4 of 7, gave moments to 7 of 18 that have no magnetic order, and made weak magnets' moments several times too large. Its competing phases and elements may have used any of our builds. Put on one zero, their energies agreed within 0.13 meV per atom in nine of ten, but about one magnetic run in fifty ended in another state."}, "notes": ["The moments are spins alone, and a site's is that within a sphere whose radius is about 0.4 of its atom's shortest bond.", "A label such as Ti1 counts that element's sites, in the structure's order.", "The values with spin–orbit coupling rest on a further run, with no atom moved and the spins started along c. All the others leave it out.", "r²SCAN can give a metal moments that are too large, or that the real one lacks, and can choose the wrong order."], "caution": "Some of these results are doubtful; see the notes after them.", "values": {"magnetic_order": "antiferromagnetic", "kind_of_order_is_decided_in_this_method": false, "net_moment_μB_per_formula_unit": 0.0, "site_moments_μB": {"Ti1": [0.75, -0.75], "Ti2": [0.76, -0.76]}, "with_spin_orbit": {"sizes_of_spin_moments_μB": {"Ti": 0.75}}, "without_it_on_the_same_k_points": {"sizes_of_spin_moments_μB": {"Ti": 0.76}}, "list_of_orders": [{"order": "parallel spins", "energy_meV_per_magnetic_atom": 0}, {"order": "the ground state's order (spins opposed in none of the Ti1–Ti2 pairs at 2.85 Å, none of the Ti2–Ti2 pairs at 2.86 Å and half of the Ti1–Ti2 pairs at 4.35 Å)", "energy_meV_per_magnetic_atom": 2.0}, {"order": "spins opposed in none of the Ti1–Ti2 pairs at 2.85 Å, none of the Ti2–Ti2 pairs at 2.86 Å and all of the Ti1–Ti2 pairs at 4.35 Å", "energy_meV_per_magnetic_atom": 4.2}, {"order": "spins opposed in all of the Ti1–Ti2 pairs at 2.85 Å, none of the Ti2–Ti2 pairs at 2.86 Å and all of the Ti1–Ti2 pairs at 4.35 Å (0.5 to 0.7 μB on Ti)", "energy_meV_per_magnetic_atom": 25}]}, "structure": {"cell": {"a": 9.452, "b": 4.355, "c": 8.082, "beta": 121.95}, "sites": [["Ti", "2a", 0, 0, 0], ["Ti", "4i", 0.3334, 0, 0.3333], ["Au", "4i", 0.3894, 0, 0.7253], ["Zn", "4i", 0.0598, 0, 0.3986], ["Zn", "4i", 0.2819, 0, 0.9567]], "relaxed_in": "r²SCAN", "starting_structure": "a calculated one from the Alexandria database"}, "ground_state": {"method": "r²SCAN", "program": "dft", "energy_above_hull_meV_per_atom": 23}, "notes_on_the_results": {"notes": ["By their coarse meshes of k-points, the list's energies can be several meV off.", "The magnetic order is undecided, since the lowest states are too close to rank with confidence. One of them has a net moment of 2.9 μB per formula unit, and the values are for another. Spins are parallel out to 2.86 Å, and opposed in all of the Ti1–Ti1 pairs at 4.36 Å and in half of the Ti1–Ti2 pairs at 4.35 Å. The spins form alternating (1 1 −1) layers, 3.8 Å apart.", "This is the lowest state found from 15 collinear starts. The list's distances and energies, per Ti, are from rougher runs with fewer k-points, on the structure relaxed from parallel spins. With the two compared states relaxed and with the full k-points, this state lies 0.4 meV per Ti below parallel spins. The list leaves out further states, from +13.1 up."]}}